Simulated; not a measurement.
{"formula": "CsHoZnTe3", "space_group": "Cmcm", "property": "point defect", "of": {"defect": "N on Te's site", "site": ["Te", "8f", 0, 0.3775, 0.5562]}, "method": {"name": "DD-RSH-CAM supercell at one k-point, with the atoms held where r²SCAN+rVV10 left them after a search in PBEsol, and corrected for its size", "program": "VASP 6.6.1, with our DFT code for the band gap and the permittivities, and pydefect 0.10.1 for the correction", "known_error": "Four deep acceptors' levels were 0.4 to 1.2 eV deeper than measured."}, "notes": ["Charges from +1 to −1 were calculated, in a supercell of 48 atoms whose images lie 10.6 Å apart. There, at one mean-value k-point, away from Γ, VASP relaxed eleven defect structures with PBEsol, and then, with r²SCAN+rVV10, the best at each charge that the defect held. A relaxation stops, often at its first step in the second functional, once it is predicted to gain under 4 meV more in the first or 8 meV in the second, and that gain is counted. One that runs out of steps may have up to 50 meV left. The size correction (after Kumagai and Oba) uses a static permittivity of 7.1 to 13.7 by axis. Of two sites it is on the one that is lowest at a charge of −1, by 0.07 eV in PBEsol. Its other charges were started only there, and on another site its levels may differ.", "VASP then ran DD-RSH-CAM on four of the defect's structures and on the perfect cell, with the atoms held. Those are the states that were stable in r²SCAN or might become so, and the hybrid hasn't tested any other charge. The valence-band top is the perfect cell's highest level, moved by r²SCAN's step from its k-point to the true top, and the gap of 2.4 eV is DD-RSH-CAM's by our DFT code. These values leave out spin–orbit coupling, which narrows the ground state's gap by 0.23 eV. The 4f electrons of Ho are held in the core, so any band edge, level or trapping that they would bring is left out. DD-RSH-CAM's share of exact exchange falls from 100% at short range to 16% at long range, which is the inverse of the crystal's electronic permittivity, and is half way between at 0.4 Å.", "The remaining notes are on the crystal's structure and ground state.", "Ho is calculated as trivalent, with its 4f electrons held in the core, so their moment and levels are left out. Its PAW file is pslibrary's, regenerated with an added f projector that was set by agreement with VASP.", "The gap in r²SCAN+rVV10 is typically 20 to 30% too narrow, by our tests.", "With spin–orbit coupling a gap in r²SCAN+rVV10 is usually too narrow, so it needn't be nearer the real one than the gap without.", "The ground state's values with spin–orbit coupling are our DFT code's without it, plus the changes that VASP finds in r²SCAN, since our DFT code can't add it with our PAW files that hold 4f electrons in the core."], "caution": "Some of these results are doubtful; see the notes after them.", "structure": {"cell": {"a": 4.364, "b": 16.744, "c": 11.568}, "sites": [["Cs", "4c", 0, 0.2554, 0.25], ["Ho", "4a", 0, 0, 0], ["Zn", "4c", 0, 0.5402, 0.25], ["Te", "4c", 0, 0.9419, 0.25], ["Te", "8f", 0, 0.3775, 0.5562]], "relaxed_in": "r²SCAN+rVV10", "starting_structure": "a measured one from the Crystallography Open Database"}, "values": {"host_band_gap_eV": 2.43, "stable_charges": [1, -1], "transition_levels": [{"charges": "+1/-1", "above_valence_band_eV": 0.51, "below_conduction_band_eV": 1.92}]}, "ground_state": {"method": "r²SCAN+rVV10", "program": "our DFT code", "energy_above_hull_meV_per_atom": 0, "magnetic_order_without_4f_moments": "none"}, "notes_on_the_results": {"notes": ["As the Fermi level rises through the gap, the defect's charge goes from +1 to −1. (+1/−1) lies 0.51 eV above the valence-band top and 1.92 eV below the conduction-band bottom. It takes more than one electron at once (negative U), and there the charge 0 lies 0.22 eV higher.", "Counting from the valence-band top, the study from r²SCAN+rVV10's energies, in HSE06's gap of 2.1 eV, has (+1/−1) at 0.13 eV. That puts (+1/−1) 1.94 eV below HSE06's conduction-band bottom.", "At a charge of −1, it has 1 Zn at 1.95 Å and 2 Ho at 2.12 Å, where Te had 1 Zn at 2.63 Å and 2 Ho at 3.06 Å, and lies 1.0 Å off the site. At a charge of +1, it has 1 Zn at 2.08 Å, 1 Te at 2.17 Å and 2 Ho at 2.28 Å, where Te had 1 Zn at 2.63 Å and 2 Ho at 3.06 Å, and lies 2.0 Å off the site, and one Zn atom has moved 0.7 Å off its site.", "At a charge of +1 it has moved so far that it is really an interstitial beside a vacancy. Only the nearest neighbours are listed, so longer bonds may be left out.", "The remaining notes are on the crystal's structure and ground state.", "The ground state's band edges weren't searched for again with spin–orbit coupling, so its gap with that may be too wide."]}, "run_times": {"this_property": ["Our DFT code, r²SCAN DFPT permittivity and Born charges with their ground state (12 atoms, 48 k-points, 768-point k-mesh for the field's response in a reduced basis): 4.5 min on 16 vCPUs (AMD EPYC).", "Our DFT code, RPA@r²SCAN dielectric matrix at one q-point with its ground state (12 atoms, 3 k-points, 1,763 empty bands, 150 eV screening cutoff): 36 s on 16 vCPUs (AMD EPYC).", "Our DFT code, DD-RSH-CAM single point (12 atoms, 24 k-points): 79 s on 16 vCPUs (AMD EPYC).", "Our DFT code, DD-RSH-CAM's screened stand-in single point with band energies (12 atoms, 24 k-points, bands at 1 k-point): 3.1 min on 16 vCPUs (Intel Xeon).", "Our DFT code, r²SCAN single point, 2 runs (12 atoms): 16 s (24 k-points) and 21 s (120 k-points) on 4 vCPUs (AMD EPYC).", "Our DFT code, r²SCAN single point with band energies (12 atoms, 24 k-points, bands at 49 k-points): 11 s on 16 vCPUs (Intel Xeon).", "Our DFT code, r²SCAN single point with band energies (12 atoms, 24 k-points, bands at 8 k-points): 17 s on 4 vCPUs (AMD EPYC).", "Our DFT code, HSE06 single point with band energies (12 atoms, 24 k-points, bands at 1 k-point): 3.4 min on 16 vCPUs (AMD EPYC).", "Our DFT code, r²SCAN single point with band energies (12 atoms, 81 k-points, bands at 4 k-points): 23 s on 4 vCPUs (AMD EPYC).", "Our DFT code, r²SCAN DFPT Γ-point phonons, permittivity and Born charges with their ground state (12 atoms, 48 k-points, 768-point k-mesh for the field's response in a reduced basis): 18 min on 16 vCPUs (AMD EPYC).", "pydefect, finite-size charge corrections, 15 runs: 2 to 3 s each on 4 vCPUs, summing to 36 s.", "Its runs, timed or not, include those on the perfect crystal, and the semilocal search for the defect's structures."]}}